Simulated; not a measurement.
{"formula": "SnO2", "space_group": "P4_2/mnm", "property": "a dopant's or impurity's charge states, levels and formation energy", "of": {"defect": "C on Sn's site"}, "series": ["Guests on Sn's site in SnO2 (P4_2/mnm)", "C on Sn's site in different crystals"], "results": {"r²SCAN": {"method": {"name": "r²SCAN supercell at one k-point, searched from several starting structures in PBEsol, corrected for its size, and set against HSE06's band edges, with the energies of the states that are stable or nearly so from a larger supercell of 144 atoms", "program": "VASP 6.6.1 for the supercells and the alignment of the band edges, and our DFT code for the host's permittivities, gap in HSE06 and competing phases, with our own scripts for the search, the relaxations and the size correction", "known_error": "As it's run here, against 16 measured levels of s and p elements on a site (12 in Si or Ge), this method was 0.09 eV off on average, or 7% of the gap (34% at worst), where guessing mid-gap is 31% off. That passed our mark. It gave no value for 2 more. The tests of the method as it's run here weren't blind: the calculation, and our rules for which values count, were refined after results on those cases had been seen, though nothing was fitted to them. Formation energies were checked only for 8 interstitial 3d metals in Si, and were 0.43 eV (16%) from measured ones on average, and mostly too low.", "formation_energies": "They are VASP's, all lowered by 0.15 eV, which is our DFT code's difference from it on single points at a charge of 0, each with its own elements. That is because VASP's PAW files here are lighter."}, "values": {"host_band_gap_in_HSE06_eV": 2.85, "stable_charges": [1, 0], "further_charges_may_be_stable": true, "transition_levels": [{"charges": "+1/0", "above_valence_band_eV": 1.3, "below_conduction_band_eV": 1.55}], "formation_energy_with_fermi_level_at_valence_band_top_eV": {"+1": 2.94, "0": 4.25}, "formation_energy_with_fermi_level_in_mid_gap_eV": 4.25, "growth_for_these_energies": {"favours_the_defect": "most", "chemical_potentials_from_elements_at_0_K_eV": {"C": -1.89, "Sn": -3.41}, "in_equilibrium_with": ["solid CO₂ from the Materials Project"]}, "unpaired_electrons": {"+1": 1, "0": 0}, "capture_of_a_carrier": {"charge_before": 1, "captures": "electron", "zero_phonon_line_eV": 1.55, "relaxation_energy_eV": 0.69, "mean_phonon_energy_meV": 63, "huang_rhys_factor": 11.1, "classical_barrier_to_nonradiative_capture_eV": 0.26, "emission_peak_if_radiative_eV": 0.86, "emission_width_at_300_K_eV": 0.54}}, "bader_charges": {"method": "Bader's partition of r²SCAN's density in our DFT code, on VASP's structures and spins, in units of e. They are usually much smaller than formal charges.", "by_the_cell's_charge": {"+2": {"guest": 2.33, "atom_that_it_replaces": 2.63, "nearest_neighbours": [{"element": "O", "count": 3, "mean_charge": -1.25, "in_the_perfect_crystal": -1.31}]}, "+1": {"guest": 2.35, "atom_that_it_replaces": 2.63, "nearest_neighbours": [{"element": "O", "count": 3, "mean_charge": -1.26, "in_the_perfect_crystal": -1.31}]}, "0": {"guest": 2.35, "atom_that_it_replaces": 2.63, "nearest_neighbours": [{"element": "O", "count": 3, "mean_charge": -1.26, "in_the_perfect_crystal": -1.31}]}}}, "second_code": {"method": "Our DFT code repeated the stable states in r²SCAN as single points on VASP's structures and spins, with its own PAW files and its own energies of the elements. It then searched each for a lower electronic state, with the spin free and the atoms held. The structures, the band edges, any change in a larger supercell and any hydrogen-like estimate are taken from the first calculation, so those aren't checked.", "levels_above_valence_band": {"(+1/0)": {"VASP_eV": 1.3, "dft_eV": 1.28, "difference_as_percent_of_the_gap": -0.8}}, "formation_energy_from_the_elements_in_mid_gap": {"VASP_eV": 5.92, "dft_eV": 5.77, "difference_as_percent": -2.5}, "search_by_charge": {"+2": "It found no state more than 0.05 eV lower.", "+1": "It found no state more than 0.05 eV lower.", "0": "It found no state more than 0.05 eV lower."}}, "g0w0": {"method": "Our DFT code ran G₀W₀ from r²SCAN, without spin–orbit coupling, on the host's own cell, with a k-mesh of 5×3×3, and on the defect's closed shells, with the supercell's 72 sites and one k-point. A closed shell's quasiparticle gives the level with the atoms held, and our own code corrects that for the cell's size, taking its charge as a point. VASP's energy of the relaxation that follows is added where an electron leaves, and subtracted where one arrives. A level that takes several electrons at once is the mean of its steps. These levels weren't converged in the cell's size or checked against measurements, and a d or f level can depend strongly on the functional from which G₀W₀ starts.", "host's_gap_eV": 3.28, "levels": {"(+1/0)": {"r²SCAN's_level_as_percent_of_HSE06's_gap": 46, "G₀W₀'s_level_above_its_valence_band_eV": 1.13, "as_percent_of_its_gap": 35, "steps": [{"from_charge": 0, "to_charge": 1, "G₀W₀'s_level_with_the_atoms_held_eV": 0.63, "r²SCAN's_relaxation_energy_eV": 0.5}]}}}}, "HSE06": {"method": {"name": "HSE06 supercell at one k-point, with the atoms relaxed from where r²SCAN left them after a search in PBEsol, and corrected for its size, with r²SCAN's changes of energy in a larger supercell of 144 atoms", "program": "Our DFT code, after the semilocal runs in VASP 6.6.1, with our own scripts for the search, the relaxations and the size correction", "known_error": "As it's run here, against 18 measured levels of s and p elements on a site (13 in Si or Ge), this method was 0.08 eV off on average, or 9% of the gap (36% at worst), and mostly too high, where guessing mid-gap is 32% off. That passed our mark. The tests of the method as it's run here weren't blind: the calculation, and our rules for which values count, were refined after results on those cases had been seen, though nothing was fitted to them."}, "values": {"host_band_gap_eV": 2.86, "stable_charges": [1, 0], "transition_levels": [{"charges": "+1/0", "above_valence_band_eV": 1.16, "below_conduction_band_eV": 1.7}], "capture_of_a_carrier": {"charge_before": 1, "captures": "electron", "zero_phonon_line_eV": 1.7, "relaxation_energy_eV": 1.19, "mean_phonon_energy_meV": 62, "huang_rhys_factor": 19.2, "classical_barrier_to_nonradiative_capture_eV": 0.05, "emission_peak_if_radiative_eV": null, "emission_width_at_300_K_eV": null}}, "second_code": {"method": "For a random sample, VASP repeated this study in HSE06 with its own PAW files, from the same structures of r²SCAN's, which it relaxed. It shares the host's gap, the step from the supercell's k-point to the valence-band top, the permittivity and r²SCAN's changes in a larger supercell. It tried only the spins that r²SCAN had, and made no search for a lower state.", "levels_above_valence_band": {"(+1/0)": {"dft_eV": 1.16, "VASP_eV": 1.18, "difference_as_percent_of_the_gap": 0.6}}, "formation_energy_from_the_elements_in_mid_gap": {"dft_eV": 5.3, "VASP_eV": 5.49, "difference_as_percent": 3.4}}}, "DD-RSH-CAM": {"method": {"name": "DD-RSH-CAM supercell at one k-point, with the atoms relaxed from where r²SCAN left them after a search in PBEsol, and corrected for its size, with r²SCAN's changes of energy in a larger supercell of 144 atoms", "program": "Our DFT code, after the semilocal runs in VASP 6.6.1, with our own scripts for the search, the relaxations and the size correction", "known_error": "As it's run here, against 16 measured levels of s and p elements on a site (13 in Si or Ge), this method was 0.10 eV off on average, or 10% of the gap (42% at worst), and mostly too high, where guessing mid-gap is 31% off. That passed our mark. It gave no value for 2 more. The tests of the method as it's run here weren't blind: the calculation, and our rules for which values count, were refined after results on those cases had been seen, though nothing was fitted to them."}, "values": {"host_band_gap_eV": 4.14, "stable_charges": [1, 0], "further_charges_may_be_stable": true, "transition_levels": [{"charges": "+1/0", "above_valence_band_eV": 2.44, "below_conduction_band_eV": 1.7}], "capture_of_a_carrier": {"charge_before": 0, "captures": "hole", "zero_phonon_line_eV": 2.44, "relaxation_energy_eV": 1.24, "mean_phonon_energy_meV": 68, "huang_rhys_factor": 18.1, "classical_barrier_to_nonradiative_capture_eV": 0.29, "emission_peak_if_radiative_eV": 1.21, "emission_width_at_300_K_eV": 0.73}}, "second_code": {"method": "For a random sample, VASP repeated this study in DD-RSH-CAM with its own PAW files, from the same structures of r²SCAN's, which it relaxed. It shares the host's gap, the step from the supercell's k-point to the valence-band top, the permittivity and r²SCAN's changes in a larger supercell. It tried only the spins that r²SCAN had, and made no search for a lower state.", "levels_above_valence_band": {"(+1/0)": {"dft_eV": 2.44, "VASP_eV": 2.49, "difference_as_percent_of_the_gap": 1.2}}}}}, "agreement": "The functionals r²SCAN, HSE06 and DD-RSH-CAM agree that this defect can turn positive (a donor level), and that it is stable at a charge of +1 and 0. A level counts here however deep it is, and needn't dope the crystal. Further charges may be stable in r²SCAN and DD-RSH-CAM. The one level that can be compared is (+1/0): r²SCAN, HSE06 and DD-RSH-CAM put it 46%, 41% and 59% of the way up their gaps, and differ by 18% of the gap. These results aren't independent: the hybrids start from r²SCAN's structures and spins, or from each other's, and try no other charge, and r²SCAN takes HSE06's band edges.", "formation_energy_from_the_elements_in_mid_gap": {"about": "The guest comes from its element at 0 K, and any atom that it replaces returns to its own, so no compound limits their chemical potentials. The Fermi level is in the middle of HSE06's gap, and each method has its own lowest charge there. The elements have r²SCAN's structures and magnetic orders in each method, but for weak moments and moves worth under 0.05 eV, and any change that r²SCAN found in a larger supercell is added in each. Unless it's noted otherwise, the r²SCAN and rev-vdW-DF2 values are VASP's, shifted by our DFT code's difference from it on single points in r²SCAN. The HSE06 value comes from the same code and supercells as its levels, with no dispersion forces. The rev-vdW-DF2 value comes from single points in VASP on r²SCAN's structures and spins, at each charge within 0.5 eV of the lowest in r²SCAN. HSE06's and rev-vdW-DF2's formation energies haven't been checked against measurements.", "r²SCAN": {"program": "VASP, shifted towards our DFT code", "charge": 0, "energy_eV": 5.77}, "HSE06": {"program": "our DFT code", "charge": 0, "energy_eV": 5.3, "by_charge_with_fermi_level_at_valence_band_top_eV": {"+1": 4.14, "0": 5.3}}, "rev-vdW-DF2": {"program": "VASP, shifted towards our DFT code", "charge": 0, "energy_eV": 5.06}, "agreement": {"on_the_sign": "they agree", "spread_eV": 0.71, "spread_as_percent_of_the_mean_size": 13}}, "explaining_quantities": {"about": "These are for the first supercell, and the charges that came out stable, except those whose energy is only an estimate. Each functional relaxes from the last one's structure, and stops once it's predicted to gain under 8 meV more (16 in r²SCAN, after its first step), so distances may be a few hundredths of an Å off its own minimum, or still the last one's. One k-point can split bonds that should be equal, by as much as 6% for a soft centre in a narrow gap, and so a splitting of that size doesn't show a real distortion. A guest's move off its site may be false too. Orbitals are Kohn–Sham ones at the supercell's one k-point, which misses the band edges, and count from that functional's own valence-band top with no correction for the cell's charge, so they aren't transition levels. The nearest atoms needn't all be bonded.", "host_band_edges_on_r²SCAN's_structure_with_the_mean_potentials_aligned": {"r²SCAN": {"valence_band_top_eV": 0.0, "conduction_band_bottom_eV": 1.8}, "HSE06": {"valence_band_top_eV": -0.92, "conduction_band_bottom_eV": 1.93}}, "host_static_permittivity_in_r²SCAN_principal_values": [9.6, 12.0, 12.0], "r²SCAN": {"moments_and_shares": "within VASP's atomic spheres", "nearest_atoms_of_the_replaced_atom_Å": {"O": [2.06, 2.06, 2.07, 2.07, 2.07, 2.07]}, "by_charge": {"+2": {"is_settled": false, "nearest_atoms_Å": {"O": [1.28, 1.31, 1.31, 2.65], "Sn": [2.54, 2.85]}, "guest_off_its_site_Å": 1.2, "largest_move_of_a_host_atom_Å": 0.35, "the_cell's_moment_μB": 2, "moment_on_the_guest_μB": 0.0, "highest_filled_orbital": {"eV": 0.03, "percent_on_the_guest": 0}, "lowest_empty_orbital": {"eV": 0.49, "percent_on_the_guest": 0}}, "+1": {"nearest_atoms_Å": {"O": [1.3, 1.3, 1.31, 2.68, 2.88, 2.88]}, "guest_off_its_site_Å": 1.2, "largest_move_of_a_host_atom_Å": 0.55, "the_cell's_moment_μB": 1, "moment_on_the_guest_μB": 0.0, "highest_filled_orbital": {"eV": 0.17, "percent_on_the_guest": 0}, "lowest_empty_orbital": {"eV": 0.59, "percent_on_the_guest": 0}}, "0": {"nearest_atoms_Å": {"O": [1.3, 1.3, 1.31, 2.68, 2.89, 2.89]}, "guest_off_its_site_Å": 1.2, "largest_move_of_a_host_atom_Å": 0.55, "the_cell's_moment_μB": 0, "highest_filled_orbital": {"eV": 0.54, "percent_on_the_guest": 0}, "lowest_empty_orbital": {"eV": 2.69, "percent_on_the_guest": 1}}}}, "HSE06": {"moments_and_shares": "Hirshfeld's and Voronoi's, in our DFT code", "nearest_atoms_of_the_replaced_atom_Å": {"O": [2.06, 2.06, 2.06, 2.06, 2.06, 2.06]}, "by_charge": {"+1": {"nearest_atoms_Å": {"O": [1.29, 1.29, 1.31, 2.68, 2.93, 2.94]}, "guest_off_its_site_Å": 1.23, "largest_move_of_a_host_atom_Å": 0.57, "the_cell's_moment_μB": 1, "moment_on_the_guest_μB": 0.0, "highest_filled_orbital": {"eV": 0.16, "percent_on_the_guest": 0}, "lowest_empty_orbital": {"eV": 2.42, "percent_on_the_guest": 0}}, "0": {"nearest_atoms_Å": {"O": [1.29, 1.29, 1.31, 2.68, 2.94, 2.94]}, "guest_off_its_site_Å": 1.22, "largest_move_of_a_host_atom_Å": 0.56, "the_cell's_moment_μB": 0, "highest_filled_orbital": {"eV": 0.48, "percent_on_the_guest": 0}, "lowest_empty_orbital": {"eV": 3.8, "percent_on_the_guest": 1}}}}, "DD-RSH-CAM": {"moments_and_shares": "Hirshfeld's and Voronoi's, in our DFT code", "nearest_atoms_of_the_replaced_atom_Å": {"O": [2.06, 2.06, 2.06, 2.06, 2.07, 2.07]}, "by_charge": {"+2": {"is_settled": false, "nearest_atoms_Å": {"O": [1.26, 1.29, 1.29, 2.61], "Sn": [2.48, 2.82]}, "guest_off_its_site_Å": 1.24, "largest_move_of_a_host_atom_Å": 0.4, "the_cell's_moment_μB": 2, "moment_on_the_guest_μB": 0.0, "highest_filled_orbital": {"eV": 0.45, "percent_on_the_guest": 0}, "lowest_empty_orbital": {"eV": 4.35, "percent_on_the_guest": 0}}, "+1": {"nearest_atoms_Å": {"O": [1.28, 1.28, 1.3, 2.66, 2.99, 3.0]}, "guest_off_its_site_Å": 1.25, "largest_move_of_a_host_atom_Å": 0.58, "the_cell's_moment_μB": 1, "moment_on_the_guest_μB": 0.0, "highest_filled_orbital": {"eV": 0.27, "percent_on_the_guest": 0}, "lowest_empty_orbital": {"eV": 4.65, "percent_on_the_guest": 0}}, "0": {"nearest_atoms_Å": {"O": [1.28, 1.28, 1.3, 2.65, 3.01, 3.01]}, "guest_off_its_site_Å": 1.25, "largest_move_of_a_host_atom_Å": 0.58, "the_cell's_moment_μB": 0, "highest_filled_orbital": {"eV": 0.54, "percent_on_the_guest": 0}, "lowest_empty_orbital": {"eV": 5.17, "percent_on_the_guest": 1}}}}}, "structure": {"host": {"relaxed_in": "r²SCAN", "relaxed_by": "our DFT code", "cell": {"a": 4.759, "c": 3.201}, "sites": [["Sn", "2a", 0, 0, 0], ["O", "4f", 0.3059, 0.3059, 0]], "starting_structure": "a measured one from the Crystallography Open Database"}, "defect_in_r²SCAN": {"supercell_vectors_Å": [[9.519, 0.0, 0.0], [0.0, 9.519, 0.0], [0.0, 0.0, 9.603]], "the_16_nearest_atoms_from_the_guest_by_charge_Å": {"+2, not settled": [["O", 0.74, 0.75, -0.72], ["O", 0.43, -1.12, 0.54], ["O", -1.12, 0.42, 0.54], ["Sn", -0.53, -0.53, 2.42], ["O", 0.93, 0.93, 2.3], ["Sn", 1.94, 1.94, 0.76], ["O", -1.92, -1.97, -1.03], ["O", -1.47, 0.43, -2.5], ["O", 0.48, -1.46, -2.52], ["O", 3.3, 0.42, 0.66], ["O", 0.43, 3.31, 0.66], ["Sn", -2.91, 1.92, 0.63], ["O", -1.94, -1.94, 2.23], ["Sn", 1.92, -2.91, 0.63], ["O", -1.98, 2.8, -0.95], ["O", 2.81, -1.99, -0.95]], "+1": [["O", -0.61, -0.08, 1.14], ["O", -0.61, -0.08, -1.14], ["O", 1.29, 0.25, 0.0], ["O", -1.47, 2.24, 0.0], ["O", 1.0, -2.16, -1.61], ["O", 1.01, -2.16, 1.62], ["O", -1.42, -2.6, 0.0], ["Sn", -2.35, 1.25, -1.57], ["Sn", -2.35, 1.25, 1.58], ["O", 0.98, 2.6, -1.58], ["O", 0.98, 2.6, 1.59], ["Sn", 2.48, 1.22, 1.65], ["Sn", 2.48, 1.22, -1.65], ["O", -3.24, 0.27, 0.0], ["Sn", 0.2, -1.3, -3.18], ["Sn", 0.2, -1.3, 3.19]], "0": [["O", -0.61, -0.07, 1.14], ["O", -0.61, -0.07, -1.14], ["O", 1.29, 0.25, 0.0], ["O", -1.47, 2.25, 0.0], ["O", 1.07, -2.12, -1.64], ["O", 1.08, -2.11, 1.65], ["O", -1.41, -2.67, 0.0], ["Sn", -2.35, 1.25, -1.57], ["Sn", -2.35, 1.25, 1.57], ["O", 0.98, 2.6, -1.57], ["O", 0.98, 2.6, 1.58], ["Sn", 2.47, 1.22, -1.65], ["Sn", 2.47, 1.22, 1.66], ["O", -3.24, 0.28, 0.0], ["Sn", 0.22, -1.31, -3.18], ["Sn", 0.22, -1.31, 3.19]]}}}, "notes": {"on all the methods": ["Charges from +2 to −2 were calculated, in a supercell of 72 atoms whose images lie 9.5 Å apart. There, at one mean-value k-point, away from Γ, VASP relaxed 55 defect structures with PBEsol, and then, with r²SCAN, the best at each charge that the defect held. A relaxation stops, often at its first step in the second functional, once it is predicted to gain under 4 meV more in the first or 8 meV in the second (16 after its first step), and that gain is counted. One that runs out of steps may have up to 50 meV left. The size correction (after Kumagai and Oba) uses a static permittivity of 9.6 to 12.0 by axis. Of the structures in PBEsol, 28 began from random distortions, at charges of +2, +1 and 0. Where PBEsol left other forms near the best there, the lowest few were relaxed in r²SCAN too. Last, four in PBEsol began from the best structure of a nearby charge. That stage found no clearly lower state that is counted.", "An electron that might trap itself beside it wasn't sought.", "Only the nearest neighbours are listed, so longer bonds may be left out.", "Every value leaves out spin–orbit coupling, which in r²SCAN hardly changes the host's gap.", "The host was relaxed with its symmetry kept. On a coarser k-mesh that both codes took, VASP's gap with the supercell's PAW files differs from our DFT code's in HSE06 by −0.016 eV (−0.5%), and in DD-RSH-CAM by −0.038 eV (−0.9%).", "DD-RSH-CAM's share of exact exchange comes from the electronic permittivity in r²SCAN, and wasn't made self-consistent. Fitted to the screening in the random-phase approximation on r²SCAN's bands, its inverse range is 1.46 Å⁻¹.", "The search can still miss a lower structure. In 91 settled defects of a random sample, twelve further random starting structures at each charge that they held lowered the least energy at some Fermi level by over 0.1 eV in 11, in r²SCAN's first supercell. The median of those falls was 0.4 eV (17% of the gap), and the largest 1.9 eV. Counting unstable charges too, 27 of 424 states fell by over 0.1 eV. This record's values include no such further random structures.", "To scale any error here, 0.1 eV is 3.5% of this crystal's gap in HSE06. The tests and other runs of ours that the methods' notes cite mostly used earlier builds of the programs."], "on r²SCAN": ["Aligned by the mean electrostatic potential, HSE06's valence-band top lies 0.92 eV below r²SCAN's, and its conduction-band bottom 0.13 eV above r²SCAN's, whose gap is 1.80 eV with the supercell's settings. Unless it is said below, a deep level stays put while those edges move, so its depth changes by that edge's shift.", "With r²SCAN, VASP also relaxed the states that are stable or nearly so in a larger supercell, of 144 atoms whose images lie 13.5 Å apart, and corrected them likewise. That changed their energies by +0.14 eV at +2, −0.04 eV at +1, +0.11 eV at +1 with the hole trapped, +0.03 eV at +1 with the hole trapped in another way and −0.04 eV at 0. The results include those changes, while the structures and the relaxation that follows a capture are the first cell's. Any other charge takes the change of the nearest one that was repeated without a trapped carrier. Counting from the valence-band top, the first cell alone gave (+2/+1) at 0.21 eV; (+1/0) at 1.30 eV. Not all of that is settled. A still larger cell might move (+2/+1) by up to as much again, either way.", "At a charge of 0, it has 3 O at 1.30 Å, where Sn had 6 O at 2.06 Å (of which 3 O are now 2.89 to 3.02 Å away), and lies 1.2 Å off the site. At a charge of +1, with one unpaired electron and 56% of the atoms' spin on one O, it has 3 O at 1.30 Å, where Sn had 6 O at 2.06 Å (of which 3 O are now 2.88 to 2.97 Å away), and lies 1.2 Å off the site. At a charge of +2, with two unpaired electrons and 83% of the atoms' spin on three O, it has 3 O at 1.28 to 1.31 Å, where Sn had 6 O at 2.06 Å (of which 3 O are now 2.94 Å away), and lies 1.2 Å off the site.", "At a charge of +1 the defect can capture an electron from the conduction-band bottom, which frees 1.55 eV. The atoms then move, by 1.4 amu^½ Å in mass-weighted distance, and give 0.69 eV to phonons, so the emission peaks at 0.86 eV. Of that relaxation, 0.28 eV is the correction for the cell's size, mostly for the ions' polarisation beyond it. The motion and its forces are only those within the cell. By the forces that set off that motion, the phonons' mean energy is 63 meV, and so the Huang–Rhys factor is 11. That makes the band 0.49 eV wide at half its height in the cold, and 0.54 eV at 300 K. The two states' parabolas cross 0.26 eV up, which is the classical barrier to capture without light. Any error in HSE06's gap passes into these energies. Stiff modes rule the phonons' mean energy, so the Huang–Rhys factor is a lower bound. In our tests of an earlier version of this method in GaN, emission peaks were 0.15 to 0.9 eV too low, or 4 to 26% of its gap.", "At a charge of +2 the last hole lies on the host, is repelled by the defect, and is bound by less than the valence-band top moves from r²SCAN to HSE06, so that charge isn't counted. Whether a charge more positive than +1 is stable isn't known, since that turns on an energy that this method can't give.", "These numbers aren't settled, and are only for information. With the Fermi level at the valence-band top, the formation energy came out at 2.92 eV at a charge of +2. Counted from the valence-band top, the runs put the level (+2/+1) at 0.02 eV.", "O₂ is taken as no richer than at 1000 K and 1 bar, and all else is at 0 K.", "HSE06 often makes so wide a gap too narrow, by a few tenths of an eV or, in the widest, by over 2 eV, so levels may lie further from one edge or both than is given, and one just inside the true gap may be missed. The edges' error also passes into the formation energies of charged states, and of those with a shallow or localised carrier.", "The chemical potentials rest on energies at 0 K in r²SCAN, by our DFT code, of the elements, the host and any competing phases, each relaxed within its symmetry and searched for lower magnetic states in small cells. Those phases were picked from lists of known and predicted crystals by earlier calculations and learned potentials' estimates, so one may have been missed. Unmeasured cells that seem to be only the host with a little of the guest weren't counted.", "The formation energy depends only on the difference between the two chemical potentials, and other pairs may give the same.", "The potentials depend on a compound that is made of molecules, and is counted as a solid at 0 K. If it's a gas in a real growth, the defect's cost could differ by an eV or more.", "Between the charges +2 and +1 this C's Bader charge changes by only 0.02 e, so the carriers that make that difference probably lie mostly on the host's atoms.", "Between the charges +1 and 0 this C's Bader charge changes by only 0.01 e, so the carriers that make that difference probably lie mostly on the host's atoms."], "on HSE06": ["Our DFT code then relaxed the perfect cell and four of the defect's structures in HSE06, on the same lattice. The perfect cell's atoms hardly moved. The valence-band top and the gap of 2.86 eV are HSE06's by our DFT code for the crystal's own cell, whose atoms were relaxed likewise, but on a k-mesh and with its symmetry kept. That widened the gap by 0.01 eV.", "At each structure's end our DFT code searched for a lower electronic state, with the net spin free. The atoms were held in that search, so it can miss a state that is lower only once they have moved. For the states that count it found none more than 0.03 eV lower.", "With r²SCAN, VASP also relaxed the states that are stable or nearly so in a larger supercell, of 144 atoms whose images lie 13.5 Å apart, and corrected them likewise. That changed their energies by +0.14 eV at +2, −0.04 eV at +1 and −0.04 eV at 0. HSE06 wasn't run in that cell, and its energies at those charges are given the same changes. A still larger cell might move a level by up to as much again, either way. Any other charge takes the change of the nearest one that was repeated without a trapped carrier. Where its own hole is spread and not trapped, that state takes the change of the one without it.", "As the Fermi level rises through the gap, the defect's charge goes from +1 to 0. (+1/0) lies 1.16 eV above the valence-band top and 1.70 eV below the conduction-band bottom. No negative state was found to be stable in the gap.", "Counting from the valence-band top, the study from r²SCAN's energies, in HSE06's gap of 2.85 eV on r²SCAN's structure, has (+2/+1) at 0.02 eV; (+1/0) at 1.30 eV. Not all of that study's levels are settled.", "At a charge of 0, it has 3 O at 1.29 Å, where Sn had 6 O at 2.06 Å (of which 3 O are now 2.94 to 3.07 Å away), and lies 1.2 Å off the site. At a charge of +1, with one unpaired electron and 87% of the atoms' spin on one O, it has 3 O at 1.30 Å, where Sn had 6 O at 2.06 Å (of which 3 O are now 2.94 Å away), and lies 1.2 Å off the site.", "The defect's own relaxation in HSE06 gained 0.18 eV at +2, 0.19 eV at +1 and 0.05 eV at 0.", "At a charge of +1 the defect can capture an electron from the conduction-band bottom, which frees 1.70 eV. The atoms then move, by 2.0 amu^½ Å in mass-weighted distance, and give 1.19 eV to phonons, so the emission peaks at 0.50 eV. Of that relaxation, 0.30 eV is the correction for the cell's size, mostly for the ions' polarisation beyond it. The motion and its forces are only those within the cell. By the forces that set off that motion, the phonons' mean energy is 62 meV, and so the Huang–Rhys factor is 19. That makes the band 0.64 eV wide at half its height in the cold, and 0.70 eV at 300 K. The two states' parabolas cross 0.05 eV up, which is the classical barrier to capture without light. Any error in HSE06's gap passes into these energies. Stiff modes rule the phonons' mean energy, so the Huang–Rhys factor is a lower bound. By these energies so much of what the capture frees goes to phonons that it would hardly give light, so its peak and width are only for information. This hybrid's light, as it's calculated here, wasn't checked against measurement.", "HSE06 often makes so wide a gap too narrow, by a few tenths of an eV or, in the widest, by over 2 eV, so levels may lie further from one edge or both than is given, and one just inside the true gap may be missed.", "The search can miss holes that are trapped on separate anions, and the hybrid was given a further start for them only where its notes say so, on one choice of atoms. So a state with several holes may lie lower than any here, by some tenths of an eV or more, which would move or add levels on the valence band's side."], "on DD-RSH-CAM": ["Our DFT code then relaxed the perfect cell and four of the defect's structures in DD-RSH-CAM, on the same lattice. The perfect cell's atoms moved by up to 0.01 Å, which gained 0.02 eV, and the defect's structures were given the same moves beforehand. The valence-band top and the gap of 4.14 eV are DD-RSH-CAM's by our DFT code for the crystal's own cell, whose atoms were relaxed likewise, but on a k-mesh and with its symmetry kept. That widened the gap by 0.02 eV. DD-RSH-CAM's share of exact exchange falls from 100% at short range to 24% at long range, which is the inverse of the crystal's electronic permittivity, and is half way between at 0.3 Å.", "A charge of +2 isn't counted, since in r²SCAN the last carrier at +2 lies on the host, and is repelled by the defect.", "At each structure's end our DFT code searched for a lower electronic state, with the net spin free. The atoms were held in that search, so it can miss a state that is lower only once they have moved. For the states that count it found none more than 0.03 eV lower.", "With r²SCAN, VASP also relaxed the states that are stable or nearly so in a larger supercell, of 144 atoms whose images lie 13.5 Å apart, and corrected them likewise. That changed their energies by +0.14 eV at +2, −0.04 eV at +1 and −0.04 eV at 0. DD-RSH-CAM wasn't run in that cell, and its energies at those charges are given the same changes. A still larger cell might move a level by up to as much again, either way. Any other charge takes the change of the nearest one that was repeated without a trapped carrier. Where its own hole is spread and not trapped, that state takes the change of the one without it.", "As the Fermi level rises through the gap, the defect's charge seems to go from +2 to +1, then 0. (+2/+1) isn't settled, and came out 1.33 eV above the valence-band top and 2.81 eV below the conduction-band bottom. (+1/0) lies 2.44 eV above the valence-band top and 1.70 eV below the conduction-band bottom. No negative state was found to be stable in the gap.", "Counting from the valence-band top, the study from r²SCAN's energies, in HSE06's gap of 2.9 eV, has (+2/+1) at 0.02 eV; (+1/0) at 1.30 eV. That puts (+2/+1) 2.83 eV and (+1/0) 1.55 eV below HSE06's conduction-band bottom. Not all of that study's levels are settled.", "At a charge of 0, it has 3 O at 1.28 Å, where Sn had 6 O at 2.06 Å (of which 3 O are now 3.01 to 3.14 Å away), and lies 1.2 Å off the site. At a charge of +1, with one unpaired electron and 91% of the atoms' spin on one O, it has 3 O at 1.29 Å, where Sn had 6 O at 2.06 Å (of which 3 O are now 3.00 Å away), and lies 1.3 Å off the site. At a charge of +2, with two unpaired electrons and 91% of the atoms' spin on two O, it has 3 O at 1.26 to 1.29 Å, where Sn had 6 O at 2.06 Å (of which 3 O are now 3.06 Å away), and lies 1.2 Å off the site.", "The defect's own relaxation in DD-RSH-CAM gained 0.48 eV at +2, 0.38 eV at +1 and 0.19 eV at 0.", "At a charge of 0 the defect can capture a hole from the valence-band top, which frees 2.44 eV. The atoms then move, by 1.9 amu^½ Å in mass-weighted distance, and give 1.24 eV to phonons, so the emission peaks at 1.21 eV. Of that relaxation, 0.31 eV is the correction for the cell's size, mostly for the ions' polarisation beyond it. The motion and its forces are only those within the cell. By the forces that set off that motion, the phonons' mean energy is 68 meV, and so the Huang–Rhys factor is 18. That makes the band 0.68 eV wide at half its height in the cold, and 0.73 eV at 300 K. The two states' parabolas cross 0.29 eV up, which is the classical barrier to capture without light. Any error in DD-RSH-CAM's gap passes into these energies. Stiff modes rule the phonons' mean energy, so the Huang–Rhys factor is a lower bound. This hybrid's light, as it's calculated here, wasn't checked against measurement.", "In our tests on oxides of Zn, Cd or main-group metals, DD-RSH-CAM's gap was usually wider than the measured one, in nine of them by 0.7 eV on average. So this gap may be too wide, and levels may lie nearer one edge or both than is given.", "The search can miss holes that are trapped on separate anions, and the hybrid was given a further start for them only where its notes say so, on one choice of atoms. So a state with several holes may lie lower than any here, by some tenths of an eV or more, which would move or add levels on the valence band's side."]}, "run_times": ["HSE06 single point, with a search for lower states, in our DFT code (72 atoms): 282 s on 8 vCPUs (AMD EPYC).", "HSE06 relaxation, with a search for lower states, in our DFT code, 5 runs (72 atoms): 14 to 34 s each on one H200.", "HSE06 band edges of the host in our DFT code (6 atoms): 7 s on 16 vCPUs (AMD EPYC).", "HSE06 relaxation of the host's own cell in our DFT code (6 atoms): 16 s on 8 vCPUs (AMD EPYC).", "HSE06 band edges of the host in our DFT code (6 atoms): 15 s on 8 vCPUs (AMD EPYC).", "DD-RSH-CAM single point, with a search for lower states, in our DFT code (72 atoms): 334 s on 8 vCPUs (AMD EPYC).", "DD-RSH-CAM relaxation, with a search for lower states, in our DFT code (72 atoms): 16 s on one H100.", "DD-RSH-CAM band edges of the host in our DFT code (6 atoms): 11 s on 16 vCPUs (AMD EPYC).", "DD-RSH-CAM relaxation of the host's own cell in our DFT code (6 atoms): 16 s on 8 vCPUs (AMD EPYC).", "DD-RSH-CAM band edges of the host in our DFT code (6 atoms): 15 s on 8 vCPUs (AMD EPYC).", "DD-RSH-CAM relaxation, with a search for lower states, in our DFT code, 4 runs (72 atoms): 23 to 89 s each on one H200.", "HSE06 single point, with a search for lower states, in our DFT code (72 atoms): 9 s on one H200.", "DD-RSH-CAM single point, with a search for lower states, in our DFT code (72 atoms): 28 s on one H200.", "HSE06 single point of a reference in our DFT code, 2 runs (2 to 4 atoms): 22 to 24 s each on 8 vCPUs (AMD EPYC).", "r²SCAN single point, with a search for lower states, in our DFT code, 4 runs (72 atoms): 32 to 156 s each on 8 vCPUs (AMD EPYC, Intel Xeon).", "r²SCAN single point of a reference in our DFT code, 2 runs (2 to 4 atoms): 3 to 4 s each on 8 vCPUs (AMD EPYC).", "G₀W₀ of the host in our DFT code (6 atoms): 6 s on 16 vCPUs (AMD EPYC).", "G₀W₀ of a doped supercell in our DFT code (72 atoms): 80 s on 16 vCPUs (Intel Xeon)."]}